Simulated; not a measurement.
{"formula": "C15H24CrN3", "space_group": "R3", "property": "refractive index and optical absorption", "method": {"name": "r²SCAN+rVV10 by independent particles, moved to HSE06's gap, without excitons, local fields, phonons or spin–orbit coupling", "program": "dft", "known_error": "We have no test on magnets, and in our tests on 54 other crystals with direct gaps over 1.2 eV, it missed the refractive index measured below the gap by 3% on average."}, "notes": ["In a magnet one shift for all transitions is crude, and those within an ion's own shell, which colour many such crystals, are missing.", "HSE06 can open a false gap in a magnetic chalcogenide, pnictide or intermetallic compound of V, Cr, Fe, Co or Ni that is really a metal, or make a real gap far too wide: in one of our tests three times the measured one.", "The onsets share the error of HSE06's gap. In our tests on 44 magnetic insulators of 3d metals, HSE06 missed the measured gap, mostly an edge of absorption, by 0.7 eV on average, and was usually too wide.", "Coordinates of k are in the reciprocal axes of the conventional cell.", "The remaining notes are on the crystal's structure and ground state.", "Without a U, the gap in r²SCAN+rVV10 of a compound with moments on an open d shell can be several times too narrow.", "r²SCAN+rVV10 can choose the wrong magnetic order, or give one to a crystal that really has none."], "caution": "The crystal's structure or ground state is in some doubt; see the notes after the results.", "structure": {"cell": {"a": 13.408, "c": 7.108}, "sites": [["N", "9b", 0.0078, 0.1246, 0], ["H", "9b", 0.0211, 0.2887, 1.0076], ["H", "9b", 0.0221, 0.7358, 0.4858], ["H", "9b", 0.0412, 0.8149, 0.9706], ["H", "9b", 0.0508, 0.2459, 0.7857], ["H", "9b", 0.0984, 0.8652, 0.199], ["H", "9b", 0.1017, 0.0423, 0.2777], ["H", "9b", 0.1497, 0.39, 0.5321], ["H", "9b", 0.2133, 0.7864, 0.8506], ["Cr", "3a", 0, 0, 0.7973], ["C", "9b", 0.0022, 0.8734, 0.6457], ["C", "9b", 0.0113, 0.7981, 0.5633], ["C", "9b", 0.0505, 0.875, 0.0821], ["C", "9b", 0.1164, 0.4456, 0.576], ["C", "9b", 0.1486, 0.0821, 0.1486]], "relaxed_in": "r²SCAN+rVV10", "starting_structure": "a measured one from the Crystallography Open Database"}, "values": {"refractive_index_at_long_wavelengths": 1.7, "electronic_permittivity": 2.88, "refractive_index_at_589_nm": 1.73, "refractive_index_at_589_nm_by_polarisation": {"across c": 1.74, "along c": 1.7}, "birefringence_at_long_wavelengths": 0.035, "birefringence_at_589_nm": 0.039, "abbe_number": 35, "onset_of_direct_absorption_at_1_per_μm_eV": 5.2, "onset_above_band_gap_eV": 0.49, "onset_of_direct_absorption_at_10_per_μm_eV": 5.23, "direct_absorption_at_589_nm_per_μm": 0, "efficiency_of_an_ideal_solar_cell_0.5_μm_thick_by_direct_absorption_percent": 0.0}, "ground_state": {"method": "r²SCAN+rVV10", "program": "dft", "energy_above_hull_meV_per_atom": 296, "magnetic_order": "ferromagnetic", "kind_of_order_is_decided_in_this_method": false}, "notes_on_the_results": {"notes": ["Every transition is moved up by 1.19 eV, which makes the least direct gap 5.20 eV, as in HSE06. The band gap in HSE06 is 4.71 eV, and without a phonon or the flip of a spin nothing is absorbed between the two.", "The transition across r²SCAN+rVV10's least direct gap, at a point near k = (0.11, 0, 0.44), is weak: its Kane energy 2|p|²/m is 0.05 eV, as a mean over polarisations (0.06 across c and 0.02 along c). That is summed over the 2 transitions within about 0.03 eV of the lowest. The first transition at that point whose mean Kane energy is 1 eV or more lies 0.18 eV higher. But absorption is strong just above that gap, so the transition across the least direct gap doesn't describe the edge.", "Up to 12 eV, the mean ε₂, smoothed by 0.1 eV, has 5 peaks, of which the lowest in energy and the most prominent are 2.9 at 5.4 eV, 1.3 at 6.3 eV, 2.8 at 7.2 eV and 2.8 at 8.2 eV.", "The remaining notes are on the crystal's structure and ground state.", "Its volume ends 6% smaller than in the measured structure from which it began. The calculation leaves out thermal and zero-point expansion.", "The magnetic order is undecided, since the lowest states are too close to rank with confidence. The spins lie 7.1 Å or more apart and hardly couple, so they would be paramagnetic at all but the lowest temperatures.", "The gap depends on the order: in r²SCAN+rVV10 and on the same k-points, another state, with opposed spins and no net moment, has a gap that is 0.06 eV wider."]}, "run_times": {"this_property": ["HSE06 single point with band energies (43 atoms, 3×3×3 k-mesh, bands at 6 k-points, spin-polarised): 71 s on 16 vCPUs (AMD EPYC).", "r²SCAN+rVV10 single point with independent-particle optics (43 atoms, 128 k-points, 159 bands, k·p interpolation between the k-points, spin-polarised): 61 s on 16 vCPUs (AMD EPYC).", "r²SCAN+rVV10 single point with independent-particle optics (43 atoms, 128 k-points, 1 k-point for the optics, 68 empty bands, spin-polarised): 88 s on 16 vCPUs (AMD EPYC).", "Together these used 59 vCPU-minutes."]}}